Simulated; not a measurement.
{"formula": "MgIr2Ge2", "space_group": "P4/nmm", "property": "Bader charges", "method": {"name": "r²SCAN, with Bader's analysis of the density", "program": "our DFT code", "known_error": "In our tests on over 100 crystals, our DFT code's and VASP's mean charges of an element differed by 0.01 e in the median, and by about 0.3 e at most, in perchlorates, where our DFT code's match a calculation with all the electrons."}, "notes": ["Sites are numbered by element in the order of the structure's list, and are given only where an element's atoms differ by 0.05 e or more.", "A Bader charge is not an oxidation state: in a salt it's usually smaller, and in an alloy it also counts how the atoms share the space.", "Our own script averages the atoms' charges, and gives any maximum of the density on a bond between two like atoms of a non-metal or metalloid to those atoms.", "Electrons between the atoms, as in an electride, count as an atom's unless the density has a maximum there.", "The values leave out spin–orbit coupling."], "values": {"mean_charges_e": {"Mg": 1.65, "Ir": -1.23, "Ge": 0.4}, "charges_of_unlike_sites_e": {"Ir1": -0.92, "Ir2": -1.54, "Ge1": 0.56, "Ge2": 0.24}, "mean_basin_volumes_Å3": {"Mg": 6.7, "Ir": 24.1, "Ge": 15.0}}, "structure": {"origin_choice": 2, "cell": {"a": 4.007, "c": 10.575}, "sites": [["Mg", "2c", 0.25, 0.25, 0.2353], ["Ir", "2a", 0.75, 0.25, 0], ["Ir", "2c", 0.25, 0.25, 0.6382], ["Ge", "2b", 0.75, 0.25, 0.5], ["Ge", "2c", 0.25, 0.25, 0.8668]], "relaxed_in": "r²SCAN", "starting_structure": "a calculated one from the Alexandria database"}, "ground_state": {"method": "r²SCAN", "program": "our DFT code", "energy_above_hull_meV_per_atom": 79, "magnetic_order": "none"}, "run_times": {"this_property": ["Our DFT code, r²SCAN single point with Bader charges (10 atoms, 486 k-points): 29 s on 4 vCPUs (Intel Xeon)."]}}